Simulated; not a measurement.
{"property": "capture of carriers at a defect's level", "host": "α-Al₂O₃", "formula": "Al2O3", "space_group": "R-3c", "defect": "Ca on a site of Al next to Ca on a site of Al", "symbol": "Ca_Al–Ca_Al", "level": "(-1/-2)", "series": ["Capture at the levels of Ca_Al–Ca_Al in α-Al₂O₃", "Capture at the (-1/-2) level of Ca_Al in α-Al₂O₃, alone and with a neighbouring defect"], "method": "Every value is calculated by DFT, and not measured, in our plane-wave PAW DFT code. Each is under its method's name: the screened hybrid HSE06; DD-r²SCAN, which is r²SCAN with a share of 1/ε∞ = 0.322 of unscreened exact exchange; the middle-range hybrid HISS; or plain r²SCAN, whose gap is too narrow. The cell has 190 sites, on r²SCAN's lattice, with one mean-value k-point and smooth cutoffs centred on 510 eV (HSE06 and HISS) and 540 eV (DD-r²SCAN and r²SCAN). Each charge's start came from a search of many sites, shapes and spins in r²SCAN and HSE06, on an earlier build. HSE06 relaxed those starts. To find two states that a downhill path joins, one charge's structure is then given the other charge and relaxed. Each method relaxed both states at those spins, and followed each along the line through the minima, with closed shells kept unpolarised. Lower electronic states were searched for at both minima's structures, and not at the other points. The points take a looser SCF tolerance than the default, which moved a test's energy by under 0.2 meV. Where the carrier leaves its orbital on the defect, the difference of the two curves is extended as a straight line. Levels have Kumagai and Oba's correction (Phys. Rev. B 89, 195205), and count from that method's own band edges. The ions beyond the cell are added, as a second vibration that a point charge displaces, to the relaxation energies, Huang–Rhys factors, light, barriers and cross-sections. Cross-sections follow Alkauskas, Yan and Van de Walle (Phys. Rev. B 90, 075202), on each method's anharmonic curves. All take HSE06's electron–phonon coupling with the bands within 26 meV of the edge, uncorrected for the cell's charge, and a point charge's Sommerfeld factor at HSE06's harmonic mean mass. That analysis is by our own code. There is no spin–orbit coupling, dispersion term, vibrational entropy or narrowing of the gap by vibrations.", "lab_check": {"result": "This kind missed most of the marks that were set before it was compared with measurements. Only its levels passed. The figures are HSE06's, mostly for Si, Ge and GaN, and no gate oxide or silicon nitride was checked.", "levels": "Passed in HSE06 and DD-r²SCAN, and missed in the other two. 55 of 57 were found, and missed by 0.13 eV on average (10% of the gap), and by up to 0.67. DD-r²SCAN's missed by 0.13, HISS's by 0.18 and r²SCAN's by 0.28. Differences within a host missed by 0.14 eV, which is 90% of their mean size, though those over 0.2 eV had the right sign in 93% of pairs. The only three in oxides (Ga₂O₃ and ZnO) were all about 0.4 eV too shallow (34 to 71% of their depth). HSE06's gaps of GaN and AlN are 8% too narrow, and the other hybrids' 5 to 16% too wide. Oxides' gaps may be further off.", "relaxation_energies": "Missed. 20 were too large by 0.17 eV on average (53% of the measured mean), as an offset and not a factor, and the other hybrids' were larger still. In GaN about 0.07 eV of that comes from how the measured ones are defined. Changes within a host were good to 28%, and those over 0.1 eV had the right sign in 96% of pairs. Ten phonon energies were 37% too low, largely as they leave out the ions beyond the cell.", "light": "Missed. All 16 energies were too low, by 0.45 eV on average (17%; DD-r²SCAN's missed by 12% and HISS's by 11%) and by up to 1.3 in ZnO, though changes over 0.2 eV within a host all had the right sign. Ten widths in GaN were within 11% on average, but their order was unreliable.", "cross_sections": "Missed badly. 30 of 44 got a value. The 16 that release under three times their relaxation energy were off by a median factor of 10, and by up to 10⁵. The other 14 were off by a median factor of about 6,000, and by up to 10¹⁰ or more, nearly all too low, as were all 7 at attractive centres.", "barriers": "Missed. The cross-sections' own had a value for only 11, which missed by 0.02 eV on average, or as much as their size. Of the 16 classical barriers on the curves, 8 were under 0.1 eV, and the rest were 0.12 to 2.3 eV. So a high barrier or a small cross-section here doesn't show that the real capture is slow."}, "known_error": "A random sample, of 69 levels of 25 defects, was repeated in HSE06 in a cell about twice as large, at one k-point. In gaps over 2 eV the levels moved by 0.3% of the gap on average, the relaxation energies by 1.5% of their mean and the barriers by 5% of theirs. In narrower gaps those were 1.3%, 7% and 27%, the last mostly in a few cases. Cross-sections typically moved under twofold, but at worst by over 10⁵ (in Ge). By the later, fuller set of those repeats, about one in nine distances between the minima, and one in seven Huang–Rhys factors, moved by 10% or more. Searching 26 crossings in all coordinates changed their barriers by about 20% of their mean, and lowered 5 by over 0.1 eV. In a small cell, VASP's HSE06 repeated 172 sums of the two relaxation energies to 0.3% of their mean in the wider gaps, and to 0.5% in the narrower. In one more it ended in another electronic state, and was 55% higher. A barrier that rests on an extended curve is rough. Searching 61 defects again, with three times the random moves, found a lower state at 7 of their 183 stable charges (4%).", "definitions": "Q is the mass-weighted distance along the straight line from the higher charge's minimum (x = 0) to the lower's (x = 1). A charge's relaxation energy is its energy at the other's structure above its own minimum. Its phonon energy is from the cell's curvature along Q about that minimum, and its Huang–Rhys factor counts the phonons in its relaxation. A barrier on the curves is the least classical energy at which the two states meet, with the carrier at its band's edge. Tunnelling or a crossing off the line can make a real activation energy far lower, and a repulsive centre's field adds to it. Marcus's is (released − λ)²/4λ, for the mean relaxation energy λ, where the two are within twofold. A capture is inverted if it releases more than the final charge's relaxation energy. Light's energies are vertical ones, between the level and that band's edge. They're given where they lie in the gap and both charges keep the carrier on the defect, and don't show that it glows. A width is at half height, for a Gaussian. It takes one vibration along the line for all those in the cell, and so is narrower than they would give wherever soft and stiff ones both take part. A cross-section is for direct capture by many phonons alone, into one final structure, and is the coefficient over √(3kT/m), with the density-of-states mass. It leaves out capture through excited or hydrogen-like states, other vibrations, Auger capture and light, so a real one can be far larger. The carrier is taken to be in its band, though many oxides trap holes by themselves. A host's atom between the sites, with an empty site beside it, has sometimes just swung aside by about 1 Å, with its bonds whole. A small v is a vacancy.", "notes_with_values_in_HSE06_unless_they_name_another_method": ["Some of these results are doubtful; see the notes after them."], "band_gap_eV": {"HSE06": 8.11, "DD-r²SCAN": 10.15, "HISS": 9.45, "r²SCAN": 7.15}, "level_above_valence_band_eV": {"HSE06": 1.81, "DD-r²SCAN": 2.76, "HISS": 2.21, "r²SCAN": 1.22}, "distance_between_the_minima_u½Å": {"HSE06": 1.8, "DD-r²SCAN": 1.83, "HISS": 1.85, "r²SCAN": 1.5}, "longest_move_of_an_atom_Å": {"HSE06": 0.16, "DD-r²SCAN": 0.15, "HISS": 0.15, "r²SCAN": 0.13}, "part_of_each_relaxation_energy_from_ions_beyond_the_cell_eV": 0.39, "states": [{"charge": -1, "net_spin_μB": 1, "structure_in_HSE06": "One Ca lies 0.33 Å from a 6-fold site of Al, with 6 O at 2.08 to 2.34 Å. One Ca lies 0.40 Å from a 6-fold site of Al, with 6 O at 2.05 to 2.40 Å. Those two atoms are 3.48 Å apart.", "relaxation_energy_eV": {"HSE06": 1.15, "DD-r²SCAN": 1.4, "HISS": 1.4, "r²SCAN": 0.75}, "phonon_energy_meV": {"HSE06": 48, "DD-r²SCAN": 51, "HISS": 51, "r²SCAN": 42}, "Huang_Rhys_factor": {"HSE06": 20.0, "DD-r²SCAN": 23.0, "HISS": 23.0, "r²SCAN": 12.0}}, {"charge": -2, "net_spin_μB": 0, "structure_in_HSE06": "One Ca lies on a 6-fold site of Al, with 6 O at 2.05 to 2.31 Å. One Ca lies on a 6-fold site of Al, with 6 O at 2.07 to 2.32 Å. Those two atoms are 3.47 Å apart.", "relaxation_energy_eV": {"HSE06": 1.6, "DD-r²SCAN": 1.72, "HISS": 1.76, "r²SCAN": 1.25}, "phonon_energy_meV": {"HSE06": 56, "DD-r²SCAN": 58, "HISS": 58, "r²SCAN": 57}, "Huang_Rhys_factor": {"HSE06": 25.0, "DD-r²SCAN": 27.0, "HISS": 27.0, "r²SCAN": 19.0}}], "electron_capture": {"reaction": "Ca_Al–Ca_Al(-1) + e⁻ → Ca_Al–Ca_Al(-2)", "centre": "repulsive", "energy_released_eV": {"HSE06": 6.3, "DD-r²SCAN": 7.39, "HISS": 7.23, "r²SCAN": 5.93}, "barrier_on_the_curves_eV": {"DD-r²SCAN": "over 2.5", "HISS": "over 2.5", "r²SCAN": "over 2.5"}, "Marcus's_barrier_eV": {"HSE06": "over 2.5", "DD-r²SCAN": "over 2.5", "HISS": "over 2.5", "r²SCAN": "over 2.5"}, "emitted_light_eV": {"HSE06": 4.7, "DD-r²SCAN": 5.66, "HISS": 5.48, "r²SCAN": 4.69}, "its_width_at_0_K_eV": {"HSE06": 0.82, "DD-r²SCAN": 0.84, "HISS": 0.85, "r²SCAN": 0.76}, "absorbed_light_that_frees_the_carrier_eV": {"HSE06": 7.45, "DD-r²SCAN": 8.79, "HISS": 8.63, "r²SCAN": 6.68}, "doubts_on_the_cross_section": "In HSE06 the capture releases over three times its relaxation energy, where one vibration gives far too little, and other routes usually take over.", "direct_multiphonon_cross_section_at_300_K_cm²": {"HSE06": "under 1e-24", "DD-r²SCAN": "under 1e-24", "HISS": "under 1e-24", "r²SCAN": "under 1e-24"}, "in_HSE06": {"coupling_eV_per_u½Å": 0.0096, "coupling_taken_at": "Ca_Al–Ca_Al(-2)", "Sommerfeld_factor_at_300_K": 0.011}}, "hole_capture": {"reaction": "Ca_Al–Ca_Al(-2) + h⁺ → Ca_Al–Ca_Al(-1)", "centre": "attractive", "energy_released_eV": {"HSE06": 1.81, "DD-r²SCAN": 2.76, "HISS": 2.21, "r²SCAN": 1.22}, "barrier_rests_on_an_extended_curve_in": "HSE06, DD-r²SCAN, HISS and r²SCAN", "Marcus's_barrier_eV": {"HSE06": 0.03, "DD-r²SCAN": 0.23, "HISS": 0.06, "r²SCAN": 0.01}, "emitted_light_eV": {"HSE06": 0.66, "DD-r²SCAN": 1.36, "HISS": 0.82, "r²SCAN": 0.47}, "its_width_at_0_K_eV": {"DD-r²SCAN": 0.68}, "absorbed_light_that_frees_the_carrier_eV": {"HSE06": 3.41, "DD-r²SCAN": 4.49, "HISS": 3.97, "r²SCAN": 2.46}, "doubts_on_the_cross_section": "An attractive centre often captures much faster through its hydrogen-like states.", "direct_multiphonon_cross_section_at_300_K_cm²": {"HSE06": 2.2e-15, "DD-r²SCAN": 1.8e-17, "HISS": 1.4e-15, "r²SCAN": 4e-15}, "its_range_among_the_hybrids_in_decades": 2.1, "in_HSE06": {"coupling_eV_per_u½Å": 0.0099, "coupling_taken_at": "Ca_Al–Ca_Al(-1)", "Sommerfeld_factor_at_300_K": 31.0, "coefficient_at_300_K_cm³_per_s": 1.7e-08, "cross_section_cm²": {"150 K": 3.7e-15, "450 K": 1.9e-15}, "its_activation_energy_near_300_K_eV": -0.01}}, "agreement_between_methods": {"the_level_lies": {"in the gap's lower half": "HSE06, DD-r²SCAN, HISS and r²SCAN"}, "the_lower_barrier_on_the_curves_is": {"the hole's": "HSE06, DD-r²SCAN, HISS and r²SCAN"}, "the_electron's_capture_is": {"inverted": "HSE06, DD-r²SCAN, HISS and r²SCAN"}, "the_hole's_capture_is": {"inverted": "HSE06, DD-r²SCAN, HISS and r²SCAN"}, "range_of_λ_among_the_hybrids_as_percent_of_its_mean": 13}, "atoms_in_HSE06": {"orbital_that_takes_the_carrier": "By Löwdin's projections at x = 0.5 and one k-point, which can make like atoms differ, it has 45% on O6 (mostly p) and 36% on O11 (mostly p), and 4% on the half of the atoms that is furthest from the defect.", "bonds_and_near_distances_that_change_most_Å_from_-1_to_-2": ["O6–O11 2.20 → 2.47", "O12–Ca2 3.002 → 3.174", "Al1–O11 1.959 → 1.801", "Al2–O6 1.847 → 1.758", "O11–Ca2 2.401 → 2.323", "Al3–O13 1.916 → 1.991", "O6–Ca1 2.123 → 2.052"], "columns": "atom | place at x = 0, in Å from the defect's middle | move to x = 1, in Å | moments at x = 0 and 1, in μB | Bader charges likewise", "nearest_atoms": ["Ca1 | -0.02 -1.33 -1.12 | 0.02 -0.06 -0.04 | 0.03 0.00 | 1.54 1.53", "Ca2 | 0.02 1.33 1.12 | -0.04 0.01 -0.14 | 0.00 0.00 | 1.53 1.53", "O1 | 0.89 3.11 1.61 | -0.01 -0.02 0.00 | 0.00 0.00 | -1.68 -1.68", "O2 | 1.10 -0.37 1.55 | -0.01 0.04 0.02 | 0.00 0.00 | -1.68 -1.68", "O3 | 1.97 -1.59 -0.57 | 0.02 0.00 0.01 | 0.00 0.00 | -1.68 -1.68", "O4 | -2.00 1.21 1.64 | 0.01 0.00 0.00 | 0.00 0.00 | -1.68 -1.68", "O5 | -1.07 -3.04 -0.55 | -0.02 -0.02 0.01 | 0.00 0.00 | -1.68 -1.68", "O6 | -1.02 0.48 -0.65 | 0.01 -0.15 -0.04 | 0.46 0.00 | -1.24 -1.62", "O7 | 0.72 -0.07 -2.87 | -0.01 0.00 0.00 | 0.00 0.00 | -1.69 -1.69", "O8 | -1.54 -1.45 -2.84 | -0.01 -0.03 -0.03 | 0.00 0.00 | -1.69 -1.69", "O9 | 0.79 -2.72 -2.83 | 0.02 -0.02 -0.02 | 0.00 0.00 | -1.69 -1.69", "O10 | 1.51 1.25 -0.69 | 0.03 -0.01 0.00 | 0.00 0.00 | -1.69 -1.69", "O11 | -0.76 2.66 -0.72 | 0.05 0.11 0.00 | 0.40 0.00 | -1.35 -1.69", "Al1 | 0.04 4.13 0.28 | -0.02 -0.02 -0.06 | 0.01 0.00 | 2.58 2.58", "Al2 | -2.54 0.01 0.30 | 0.06 -0.01 -0.06 | 0.01 0.00 | 2.59 2.59", "O12 | 1.63 1.41 3.65 | 0.01 0.01 0.03 | 0.00 0.00 | -1.72 -1.73", "Al3 | -2.44 2.69 -1.49 | 0.07 0.01 0.05 | 0.01 0.00 | 2.59 2.59", "O13 | -3.87 2.69 -2.77 | 0.01 0.01 0.01 | 0.00 0.00 | -1.73 -1.73"]}, "curves_in_HSE06": {"columns": "x | Q in u½Å | the cell's energy in eV above its own minimum, of Ca_Al–Ca_Al(-1) | of Ca_Al–Ca_Al(-2). Brackets mark a point that the curve leaves out, as one charge's electrons are changing their state there or before it, and a dash one that wasn't obtained.", "points": ["-1.61 | -2.90 | 2.622 | 8.381", "-1.21 | -2.17 | 1.415 | 5.917", "-0.81 | -1.45 | 0.612 | 3.935", "-0.40 | -0.73 | 0.149 | 2.371", "0.00 | 0.00 | 0.000 | 1.204", "0.25 | 0.45 | 0.054 | 0.680", "0.50 | 0.90 | 0.211 | 0.304", "0.75 | 1.35 | 0.455 | 0.076", "1.00 | 1.80 | 0.756 | 0.000", "1.34 | 2.41 | (1.162) | 0.144", "1.69 | 3.05 | – | 0.607", "2.04 | 3.68 | – | 1.410", "2.40 | 4.32 | – | 2.614"]}, "host_crystal": {"primitive_cell_Å": ["-4.7596 0.0000 0.0000", "2.3798 -4.1219 0.0000", "-2.3798 1.3740 4.3321"], "supercell_matrix": [[-2, -3, -1], [0, 2, -1], [3, 0, -1]], "nearest_image_Å": 12.7, "means_over_directions_in_r²SCAN": {"optical_permittivity": 3.1, "static_permittivity": 10.1, "mean_longitudinal_optical_phonon_meV": 108}, "masses_of_one_band_and_valley_in_HSE06": {"electron": {"density_of_states": 0.38, "harmonic_mean": 0.38}, "hole": {"density_of_states": 2.1, "harmonic_mean": 0.9}}}, "notes_on_the_results": {"notes_with_values_in_HSE06_unless_they_name_another_method": ["In the search for starts this pair at -2 lay above its separated parts at every Fermi level, so there it isn't bound, and would last only while they can't move."]}, "run_times": ["HSE06 relaxation and search for lower electronic states in our DFT code, 3 runs (190 atoms): 18 to 21 s each on one H100.", "HSE06 in our DFT code: both charges' relaxations, the points of both curves, and the searches for lower electronic states (190 atoms): 136 s on one H100.", "HSE06 relaxation of the perfect supercell, and band edges in the primitive cell, in our DFT code (190 atoms): 22 s on one H200.", "HSE06 electron–phonon couplings with the band edges in our DFT code (190 atoms): 108 s on one H100.", "DD-r²SCAN in our DFT code: both charges' relaxations, the points of both curves, and the searches for lower electronic states (190 atoms): 215 s on one H100.", "DD-r²SCAN relaxation of the perfect supercell, and band edges in the primitive cell, in our DFT code (190 atoms): 14 s on one H200.", "HISS in our DFT code: both charges' relaxations, the points of both curves, and the searches for lower electronic states (190 atoms): 203 s on one H100.", "HISS relaxation of the perfect supercell, and band edges in the primitive cell, in our DFT code (190 atoms): 28 s on one H200.", "r²SCAN in our DFT code: both charges' relaxations, the points of both curves, and the searches for lower electronic states (190 atoms): 844 s on 32 vCPUs (AMD EPYC 9755).", "r²SCAN relaxation of the perfect supercell, and band edges in the primitive cell, in our DFT code (190 atoms): 12 s on 32 vCPUs (AMD EPYC)."]}